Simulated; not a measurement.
{"formula": "K3Ca2USe6", "space_group": "C2/m", "property": "refractive index and optical absorption", "method": {"name": "r²SCAN+rVV10 by independent particles, moved to HSE06's gap, without excitons, local fields, phonons or spin–orbit coupling", "program": "dft", "known_error": "We have no test on magnets, and in our tests on 54 other crystals with direct gaps over 1.2 eV, it missed the refractive index measured below the gap by 3% on average."}, "notes": ["In a magnet one shift for all transitions is crude, and those within an ion's own shell, which colour many such crystals, are missing. With uranium, spin–orbit coupling could lower the edge by anything from almost nothing to about 1.2 eV, and no value from this spectrum is corrected for that. If p, d or f levels of uranium form a band edge, spin–orbit coupling mixes them, which can brighten a weak or forbidden transition, though not one that parity forbids, and can shrink the spread between polarisations. r²SCAN+rVV10 misplaces the f levels of uranium, so the transitions from or to them are unreliable.", "Spin–orbit coupling, which is left out, splits a partly filled f shell, and may change the gap and this spectrum markedly.", "The onsets share the error of HSE06's gap. We have no test on such magnets, and in our tests on four magnetic dioxides of actinides HSE06 missed the measured gap by 0.3 eV on average.", "The remaining notes are on the crystal's structure and ground state.", "A partly filled 5f shell has several states in r²SCAN, and a calculation can end in one that is up to 0.1 eV per atom above the lowest, with another gap and another ranking of the magnetic orders.", "The ground state's moments on uranium are the spins alone, without the orbital moments that spin–orbit coupling brings. The real moments on uranium, and their order, may be quite different, or they may vanish.", "r²SCAN puts the filled 5f levels of uranium too high and the empty ones too low, so the real gap may be much wider than r²SCAN's.", "With spin–orbit coupling a gap in r²SCAN+rVV10 is usually too narrow, so it needn't be nearer the real one than the gap without.", "r²SCAN+rVV10 can choose the wrong magnetic order, or give one to a crystal that really has none."], "caution": "The crystal's structure or ground state is in some doubt; see the notes after the results.", "values": {"refractive_index_at_long_wavelengths": 2.21, "electronic_permittivity": 4.88, "refractive_index_at_589_nm": 2.37, "refractive_index_at_589_nm_by_polarisation": {"perpendicular to the ab plane": 2.28, "at 4° from b": 2.41, "at 4° from a": 2.41}, "birefringence_at_long_wavelengths": 0.091, "birefringence_at_589_nm": 0.137, "abbe_number": null, "onset_of_direct_absorption_at_1_per_μm_eV": 2.83, "onset_above_band_gap_eV": 0.39, "onset_of_direct_absorption_at_10_per_μm_eV": 2.97, "direct_absorption_at_589_nm_per_μm": 0, "efficiency_of_an_ideal_solar_cell_0.5_μm_thick_by_direct_absorption_percent": 6.2}, "structure": {"cell": {"a": 7.324, "b": 12.678, "c": 7.903, "beta": 107.99}, "sites": [["K", "2a", 0, 0, 0], ["K", "4g", 0, 0.3279, 0], ["Ca", "4h", 0, 0.1661, 0.5], ["U", "2d", 0, 0.5, 0.5], ["Se", "4i", 0.2569, 0, 0.7086], ["Se", "8j", 0.2262, 0.3429, 0.7074]], "relaxed_in": "r²SCAN+rVV10", "starting_structure": "a calculated one from the Alexandria database"}, "ground_state": {"method": "r²SCAN+rVV10", "program": "dft", "energy_above_hull_meV_per_atom": 0, "magnetic_order": "antiferromagnetic"}, "notes_on_the_results": {"notes": ["Every transition is moved up by 1.04 eV, which makes the least direct gap 2.48 eV, as in HSE06. The band gap in HSE06 is 2.44 eV, and without phonons nothing is absorbed between the two.", "The transition across r²SCAN+rVV10's least direct gap is forbidden or nearly so: its Kane energy 2|p|²/m is under 0.01 eV. The first transition at that point whose mean Kane energy is 1 eV or more lies 2.66 eV higher.", "Direct absorption that is under 1 per μm, but can still matter in a thick piece, begins at the least direct gap of 2.48 eV.", "Some polarisation reaches 1 per μm at 2.80 eV, and at 2.88 eV all of them do, a spread of 0.08 eV. The first polarisation lies at 32° from c and the last at 36° from b, 84° apart.", "Up to 9 eV, the mean ε₂, smoothed by 0.1 eV, has peaks of 3.4 at 4.0 eV, 5.5 at 5.7 eV and 6.2 at 8.6 eV.", "The mean index rises by 0.1795 from 656 to 486 nm, for an Abbe number of 7.6, which doesn't count, since the crystal absorbs at or near those wavelengths.", "Sunlight (AM1.5G) offers 7.0 mA/cm² above the band gap of 2.44 eV, of which a film 500 nm thick on a mirror, with no reflection at its front, absorbs 3.2. With only the radiative loss of a perfect absorber with that gap, a film's efficiency would be 6.2%.", "The remaining notes are on the crystal's structure and ground state.", "The spins lie 7.3 Å or more apart and hardly couple, so they would be paramagnetic at all but the lowest temperatures.", "The ground state's band edges weren't searched for again with spin–orbit coupling, so its gap with that may be too wide."]}, "run_times": {"this_property": ["HSE06 single point with band energies, 2 runs (24 atoms, 18 k-points, bands at 7 k-points, spin-polarised): 25 to 50 min each on 32 vCPUs (Intel Xeon).", "PBEsol+U single point, 2 runs (24 atoms, 4 k-points, spin-polarised): 30 s to 10 min each on 4 vCPUs (Intel Xeon).", "PBEsol+U search for the lowest filling of the orbitals (24 atoms, 4 k-points, spin-polarised, light settings): 5.2 min on 4 vCPUs (Intel Xeon).", "r²SCAN+rVV10 single point with independent-particle optics, 2 runs (24 atoms, 90 k-points, spin-polarised): 8.3 min (1 k-point for the optics, 82 empty bands) and 1.7 h (167 empty bands, k·p interpolation between the k-points) on 16 vCPUs (Intel Xeon).", "Together these used 70 vCPU-hours."]}}